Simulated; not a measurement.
{"formula": "C6H9NO5S", "space_group": "P2_1", "property": "spin–orbit splittings at the band edges", "method": {"name": "r²SCAN with spin–orbit coupling", "program": "dft", "known_error": "In our tests on 11 semiconductors with no atom heavier than tellurium, r²SCAN's split-off energies were typically 5% under the measured ones (in Carrier and Wei, arXiv:cond-mat/0403409), while its gaps are usually too narrow, and its spin splittings have had only one test against measurement (Sakano et al., arXiv:1205.3005)."}, "notes": ["The bands, and so the gap, were made self-consistent with spin–orbit coupling, with no atom moved.", "Coordinates of k are in the reciprocal axes of the conventional cell.", "The remaining notes are on the crystal's structure and ground state.", "In a crystal of molecules, the gap in r²SCAN+rVV10 was typically 35 to 45% narrower than by G₀W₀ in our tests."], "structure": {"cell": {"a": 7.166, "b": 5.679, "c": 9.857, "beta": 99.15}, "sites": [["C", "2a", 0.1607, -0.0158, 0.3602], ["C", "2a", 0.178, 0, 0.5022], ["C", "2a", 0.2293, 0.1648, 0.2871], ["C", "2a", 0.2636, 0.1976, 0.5691], ["C", "2a", 0.3129, 0.3626, 0.3529], ["C", "2a", 0.3299, 0.38, 0.4948], ["H", "2a", 0.0937, 0.8317, 0.3069], ["H", "2a", 0.0848, 0.0743, 0.0967], ["H", "2a", 0.1269, 0.86, 0.5615], ["H", "2a", 0.2076, 1.0201, 0.8103], ["H", "2a", 0.2271, 0.2994, 0.0893], ["H", "2a", 0.3254, 0.3642, 0.7439], ["H", "2a", 0.3193, 0.0299, 0.113], ["H", "2a", 0.3682, 0.5002, 0.294], ["H", "2a", 0.3958, 0.5331, 0.5479], ["O", "2a", 0.1589, 0.5113, 0.9493], ["O", "2a", 0.1503, 0.9081, 0.8708], ["O", "2a", 0.2827, 0.206, 0.7083], ["O", "2a", 0.3742, 0.6352, 0.7941], ["O", "2a", 0.4238, 0.768, 0.0323], ["N", "2a", 0.2161, 0.141, 0.1389], ["S", "2a", 0.288, 0.6939, 0.9147]], "relaxed_in": "r²SCAN+rVV10", "starting_structure": "a measured one from the Crystallography Open Database"}, "values": {"r²SCAN_gap_without_the_coupling_eV": 4.05, "r²SCAN_gap_with_the_coupling_eV": 4.05, "valence_top_at": "zone-boundary point k = (0, 0, 0.5)", "conduction_bottom_at": "zone-boundary point k = (0.5, 0, −0.5)", "valence_spin_splitting_meV": 0, "valence_spin_splitting_coefficient_α_eV_Å": "under 0.05", "conduction_spin_splitting_meV": 0, "conduction_spin_splitting_coefficient_α_eV_Å": "under 0.05"}, "ground_state": {"method": "r²SCAN+rVV10", "program": "dft", "energy_above_hull_meV_per_atom": 155, "magnetic_order": "none"}, "notes_on_the_results": {"notes": ["Without the coupling, neither edge is a threefold level that lies clear of the other bands, so no split-off energy is given.", "Spins at the valence edge: the band's two branches lie within 1 meV of each other. Near the zone-boundary point k = (0, 0, 0.5) they have no splitting that is linear in k, or one with a coefficient under 0.05 eV Å.", "Spins at the conduction edge: the band's two branches lie within 1 meV of each other. Near the zone-boundary point k = (0.5, 0, −0.5) they have no splitting that is linear in k, or one with a coefficient under 0.05 eV Å.", "The remaining notes are on the crystal's structure and ground state.", "Its volume ends 6% smaller than in the measured structure from which it began. The calculation leaves out thermal and zero-point expansion."]}, "run_times": {"this_property": ["r²SCAN single point (44 atoms, 24 k-points): 11 s on 4 vCPUs (AMD EPYC).", "r²SCAN single point (44 atoms, 96 k-points): 18 s on 16 vCPUs (AMD EPYC).", "r²SCAN single point with band energies, 3 runs (44 atoms, 24 k-points): from 10 s (bands at 10 k-points) to 17 s (bands at 68 k-points) on 16 vCPUs (AMD EPYC), summing to 40 s.", "r²SCAN+SOC single point with band energies (44 atoms, 24 k-points, with a search for the band edges over many further k-points): 2.0 min on 16 vCPUs (AMD EPYC).", "Together these used 48 vCPU-minutes."]}}